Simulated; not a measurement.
{"formula": "Mg6RuTe2", "space_group": "P-62m", "property": "magnetic ground state among collinear orders", "method": {"name": "r²SCAN", "program": "dft", "known_error": "On metals with no moment on V to Ni or in an f shell in our tests, it told rightly whether a magnet has a net moment or is an antiferromagnet in 4 of 7, gave moments to 7 of 18 that have no magnetic order, and made weak magnets' moments several times too large. Its competing phases and elements may have used any of our builds. Put on one zero, their energies agreed within 0.13 meV per atom in nine of ten, but about one magnetic run in fifty ended in another state."}, "notes": ["The moments are spins alone, and a site's is that within a sphere whose radius is about 0.4 of its atom's shortest bond.", "The values with spin–orbit coupling rest on a further run, with no atom moved and the spins started along c. All the others leave it out.", "The polarisation is averaged over about 0.1 eV.", "The magnetic orders were compared without spin–orbit coupling, which is strong on Ru, and can change which is lowest.", "r²SCAN can give a metal moments that are too large, or that the real one lacks, and can choose the wrong order."], "caution": "Some of these results are doubtful; see the notes after them.", "structure": {"cell": {"a": 7.679, "c": 3.982}, "sites": [["Mg", "3f", 0.35, 0, 0], ["Mg", "3g", 0.7663, 0, 0.5], ["Ru", "1a", 0, 0, 0], ["Te", "2d", "1/3", "2/3", 0.5]], "relaxed_in": "r²SCAN", "starting_structure": "a calculated one from the Alexandria database"}, "values": {"magnetic_order": "ferromagnetic", "kind_of_order_is_decided_in_this_method": false, "net_moment_μB_per_formula_unit": 0.15, "magnetisation_T": 0.009, "site_moments_μB": {"Ru": 0.33}, "spin_polarisation_at_fermi_level_percent": 18, "with_spin_orbit": {"sizes_of_spin_moments_μB": {"Ru": 0.29}, "net_spin_moment_μB_per_formula_unit": 0.14}, "without_it_on_the_same_k_points": {"sizes_of_spin_moments_μB": {"Ru": 0.28}, "net_spin_moment_μB_per_formula_unit": 0.14}, "list_of_orders": [{"order": "parallel spins", "energy_meV_per_magnetic_atom": 0}, {"order": "spins opposed in 2/3 of the Ru–Ru pairs at 7.68 Å", "energy_meV_per_magnetic_atom": 0.5}, {"order": "no moments", "energy_meV_per_magnetic_atom": 37}]}, "ground_state": {"method": "r²SCAN", "program": "dft", "energy_above_hull_meV_per_atom": 119}, "notes_on_the_results": {"notes": ["By their coarse meshes of k-points, the list's energies can be several meV off.", "The magnetic order is undecided, since the lowest states are too close to rank with confidence. The values are for one of them.", "This is the lowest state found from six collinear starts. The list's distances and energies, per Ru, are from rougher runs with fewer k-points, on the structure relaxed from parallel spins. With the full k-points, and relaxed only where that promised a gain, the best other state lies 2.1 meV per Ru higher.", "It isn't a half-metal: the minority spin has a gap of 0.25 eV, but the Fermi level lies 0.23 eV below it."]}}